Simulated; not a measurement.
{"material": "W(110) on Ni₂Si(210) (Co₂Si structure)", "family": "metal films on silicides and a germanide", "design": {"metal": "W(110)", "substrate": "Ni2Si(210)"}, "interface": "W(110) on Ni₂Si(210) (Co₂Si structure)", "metal_structure": "bcc", "model": "A clean film on a clean face, at 0 K. It is strained to a common cell with at least six of its atoms to a layer, and never to a smaller one or a multiple of that, even where the two lattices match, so it usually meets the face at many different sites. The work of adhesion is the work to part them, or twice the metal's surface energy if that is less. The contact angle follows from it by the Young–Dupré equation.", "method": "r²SCAN+rVV10 with PAW at 450 eV, in the DFT code. The learned potential PET-MAD searched for the face's reconstruction and the film's placing, and DFT relaxed the lowest that it found, with the ceramic's lower half held and the film's outer layers rigid. There is no dipole correction. Each material's crystal and surface energy, and an insulator's band edges, were calculated once beforehand, and aren't among this design's timed runs.", "check_against_measurements": {"summary": "No measurement of wetting was found for these crystals, so the values are unchecked. On insulating oxides and halides, the same method's changes were 0.73 J/m² off, against 0.84 for predicting none.", "properties": {}}, "work_of_adhesion_J_per_m2": 4.79, "work_to_part_J_per_m2": 4.79, "work_to_part_before_sides_relax_J_per_m2": 5.29, "work_to_part_by_PET_MAD_J_per_m2": 4.08, "contact_angle_degrees": 77, "metal_surface_energy_J_per_m2": 3.91, "ceramic_surface_energy_mean_of_both_faces_J_per_m2": 2.19, "first_layer_above_highest_ceramic_atom_angstrom": 1.89, "first_layer_to_nearest_ceramic_atom": {"W–Si": {"least_angstrom": 2.45, "mean_angstrom": 2.75}, "W–Ni": {"least_angstrom": 2.4, "mean_angstrom": 2.61}}, "in_the_top_angstrom_of_a_cell_of_the_bare_face": "4 Si and 8 Ni", "area_angstrom2": 124.1, "film_principal_strains": [0.0433, -0.0649], "angle_as_laid_between_film_shortest_in_plane_bond_and_face_shortest_repeat_degrees": 32.4, "k_mesh": [3, 2, 1], "crystals": ["Ni₂Si is indexed in Pnma, with a = 4.908 Å, b = 3.693 Å, c = 6.997 Å, as DFT relaxed it. It started from the Crystallography Open Database's entry 2310985, which PET-MAD relaxed first."], "structure_relaxed_by_PET_MAD": {"cell_angstrom": [[-8.869, 0.0, 0.0], [0.0, -13.993, 0.0], [0.0, 0.0, 28.644]], "elements": ["Si", "Si", "Si", "Si", "Ni", "Ni", "Ni", "Ni", "Ni", "Ni", "Ni", "Ni", "Ni", "Ni", "Ni", "Ni", "Ni", "Ni", "Ni", "Ni", "Si", "Si", "Si", "Si", "Si", "Si", "Si", "Si", "Ni", "Ni", "Ni", "Ni", "Ni", "Ni", "Ni", "Ni", "Ni", "Ni", "Ni", "Ni", "Ni", "Ni", "Ni", "Ni", "Si", "Si", "Si", "Si", "Si", "Si", "Si", "Si", "Ni", "Ni", "Ni", "Ni", "Ni", "Ni", "Ni", "Ni", "Ni", "Ni", "Ni", "Ni", "Ni", "Ni", "Ni", "Ni", "Si", "Si", "Si", "Si", "Si", "Si", "Si", "Si", "Ni", "Ni", "Ni", "Ni", "Ni", "Ni", "Ni", "Ni", "Ni", "Ni", "Ni", "Ni", "Ni", "Ni", "Ni", "Ni", "Si", "Si", "Si", "Si", "Si", "Si", "Si", "Si", "Ni", "Ni", "Ni", "Ni", "Ni", "Ni", "Ni", "Ni", "Ni", "Ni", "Ni", "Ni", "Ni", "Ni", "Ni", "Ni", "Si", "Si", "Si", "Si", "W", "W", "W", "W", "W", "W", "W", "W", "W", "W", "W", "W", "W", "W", "W", "W", "W", "W", "W", "W", "W", "W", "W", "W", "W", "W", "W", "W", "W", "W", "W", "W", "W", "W", "W", "W", "W", "W", "W", "W", "W", "W", "W", "W", "W", "W", "W", "W", "W", "W", "W", "W", "W", "W", "W", "W", "W", "W", "W", "W", "W", "W", "W", "W", "W", "W", "W", "W", "W", "W", "W", "W"], "positions_angstrom": [[-1.596, -2.66, 5.5], [-1.596, -9.656, 5.5], [-6.028, -0.834, 5.505], [-6.028, -7.83, 5.505], [-3.772, -1.402, 5.677], [-3.772, -8.399, 5.677], [-8.207, -2.094, 5.678], [-8.207, -9.091, 5.678], [-5.788, -3.06, 5.796], [-5.788, -10.057, 5.796], [-1.353, -0.432, 5.795], [-1.353, -7.429, 5.795], [-3.391, -3.896, 6.119], [-3.391, -10.893, 6.119], [-7.825, -6.596, 6.119], [-7.825, -13.593, 6.119], [-5.504, -5.605, 6.186], [-5.504, -12.601, 6.186], [-1.068, -4.884, 6.185], [-1.068, -11.881, 6.185], [-3.207, -6.155, 6.126], [-3.207, -13.152, 6.126], [-7.64, -4.338, 6.125], [-7.64, -11.335, 6.125], [-4.586, -2.676, 7.607], [-4.586, -9.673, 7.607], [-0.152, -0.822, 7.606], [-0.152, -7.818, 7.606], [-2.364, -2.039, 7.647], [-2.364, -9.035, 7.647], [-6.799, -1.458, 7.648], [-6.799, -8.455, 7.648], [-0.03, -3.11, 7.784], [-0.03, -10.106, 7.784], [-4.464, -0.388, 7.783], [-4.464, -7.385, 7.783], [-6.468, -3.942, 8.124], [-6.468, -10.939, 8.124], [-2.033, -6.552, 8.124], [-2.033, -13.548, 8.124], [-8.604, -5.551, 8.273], [-8.604, -12.548, 8.273], [-4.169, -4.944, 8.274], [-4.169, -11.94, 8.274], [-6.369, -6.212, 8.234], [-6.369, -13.209, 8.234], [-1.935, -4.281, 8.233], [-1.935, -11.278, 8.233], [-7.666, -2.701, 9.642], [-7.666, -9.698, 9.642], [-3.232, -0.797, 9.642], [-3.232, -7.794, 9.642], [-5.446, -2.051, 9.647], [-5.446, -9.048, 9.647], [-1.012, -1.447, 9.647], [-1.012, -8.444, 9.647], [-3.131, -3.079, 9.795], [-3.131, -10.076, 9.795], [-7.565, -0.419, 9.795], [-7.565, -7.416, 9.795], [-0.7, -3.929, 10.175], [-0.69, -10.897, 10.154], [-5.108, -6.585, 10.127], [-5.127, -13.576, 10.164], [-2.77, -5.544, 10.287], [-2.87, -12.521, 10.314], [-7.268, -4.957, 10.314], [-7.264, -11.954, 10.277], [-0.569, -6.238, 10.375], [-0.653, -13.198, 10.229], [-5.042, -4.287, 10.258], [-5.072, -11.257, 10.304], [-6.313, -0.799, 11.682], [-6.296, -7.806, 11.745], [-1.891, -2.698, 11.802], [-1.872, -9.721, 11.75], [-4.106, -1.494, 11.792], [-4.007, -8.496, 11.598], [-8.573, -2.096, 11.69], [-8.475, -9.028, 11.728], [-6.206, -3.076, 11.826], [-6.18, -10.033, 12.002], [-1.873, -0.411, 11.772], [-1.634, -7.492, 12.061], [-3.724, -3.952, 12.138], [-3.835, -10.897, 12.225], [-8.154, -6.632, 12.294], [-8.234, -13.585, 12.083], [-1.418, -4.978, 12.351], [-1.482, -11.964, 12.256], [-5.831, -5.527, 12.232], [-5.989, -12.526, 12.281], [-3.568, -6.244, 12.299], [-3.808, -13.256, 12.359], [-8.077, -4.283, 12.393], [-8.166, -11.255, 12.296], [-0.581, -0.806, 13.574], [-0.511, -7.756, 14.254], [-4.912, -2.729, 13.716], [-5.01, -9.78, 14.098], [-7.216, -1.512, 13.644], [-7.12, -8.542, 14.205], [-2.655, -1.986, 14.112], [-2.873, -8.99, 13.778], [-0.347, -3.004, 14.118], [-0.528, -10.087, 13.94], [-4.769, -0.58, 14.314], [-4.882, -7.5, 13.603], [-6.806, -3.81, 14.264], [-6.966, -11.13, 14.227], [-2.555, -6.642, 14.364], [-2.378, -13.447, 14.135], [-4.515, -4.959, 14.25], [-4.657, -12.121, 14.259], [0.081, -5.48, 14.344], [-0.127, -12.594, 14.231], [-2.225, -4.361, 14.38], [-2.523, -11.18, 14.149], [-6.556, -6.153, 14.27], [-6.838, -13.441, 14.316], [-15.671, -1.556, 16.243], [-13.233, -2.385, 16.32], [-10.75, -3.061, 16.474], [-8.322, -3.887, 16.423], [-14.744, -4.705, 16.472], [-12.275, -5.418, 16.502], [-9.848, -6.205, 16.501], [-7.404, -7.002, 16.437], [-13.768, -7.755, 16.154], [-11.249, -8.52, 16.329], [-8.798, -9.32, 16.359], [-15.197, -10.031, 16.436], [-12.73, -10.816, 16.388], [-10.264, -11.67, 16.36], [-7.789, -12.394, 16.47], [-14.222, -13.189, 16.478], [-11.807, -0.074, 16.409], [-9.302, -0.758, 16.153], [-7.342, -0.016, 18.62], [-13.749, -0.79, 18.638], [-11.269, -1.529, 18.631], [-8.799, -2.302, 18.62], [-15.221, -3.088, 18.629], [-12.764, -3.87, 18.678], [-10.295, -4.643, 18.693], [-7.835, -5.425, 18.686], [-14.241, -6.235, 18.644], [-11.787, -7.019, 18.646], [-9.313, -7.782, 18.66], [-15.704, -8.538, 18.65], [-13.236, -9.298, 18.619], [-10.781, -10.098, 18.636], [-8.321, -10.867, 18.651], [-14.709, -11.631, 18.68], [-12.249, -12.424, 18.642], [-9.792, -13.212, 18.618], [-15.712, -1.544, 20.908], [-13.249, -2.322, 20.908], [-10.785, -3.099, 20.908], [-8.322, -3.877, 20.908], [-14.727, -4.654, 20.908], [-12.263, -5.431, 20.908], [-9.8, -6.209, 20.908], [-7.336, -6.986, 20.908], [-13.742, -7.764, 20.908], [-11.278, -8.541, 20.908], [-8.814, -9.318, 20.908], [-15.22, -10.096, 20.908], [-12.756, -10.873, 20.908], [-10.293, -11.651, 20.908], [-7.829, -12.428, 20.908], [-14.234, -13.205, 20.908], [-11.771, 0.01, 20.908], [-9.307, -0.767, 20.908], [-7.336, 0.01, 23.144], [-13.742, -0.767, 23.144], [-11.278, -1.544, 23.144], [-8.814, -2.322, 23.144], [-15.22, -3.099, 23.144], [-12.756, -3.876, 23.144], [-10.293, -4.654, 23.144], [-7.829, -5.431, 23.144], [-14.234, -6.209, 23.144], [-11.771, -6.986, 23.144], [-9.307, -7.764, 23.144], [-15.712, -8.541, 23.144], [-13.249, -9.318, 23.144], [-10.785, -10.096, 23.144], [-8.322, -10.873, 23.144], [-14.727, -11.651, 23.144], [-12.263, -12.428, 23.144], [-9.8, -13.205, 23.144]]}, "structure_relaxed_by_DFT": {"cell_angstrom": [[-8.869, 0.0, 0.0], [0.0, -13.993, 0.0], [0.0, 0.0, 28.644]], "elements": ["Si", "Si", "Si", "Si", "Ni", "Ni", "Ni", "Ni", "Ni", "Ni", "Ni", "Ni", "Ni", "Ni", "Ni", "Ni", "Ni", "Ni", "Ni", "Ni", "Si", "Si", "Si", "Si", "Si", "Si", "Si", "Si", "Ni", "Ni", "Ni", "Ni", "Ni", "Ni", "Ni", "Ni", "Ni", "Ni", "Ni", "Ni", "Ni", "Ni", "Ni", "Ni", "Si", "Si", "Si", "Si", "Si", "Si", "Si", "Si", "Ni", "Ni", "Ni", "Ni", "Ni", "Ni", "Ni", "Ni", "Ni", "Ni", "Ni", "Ni", "Ni", "Ni", "Ni", "Ni", "Si", "Si", "Si", "Si", "Si", "Si", "Si", "Si", "Ni", "Ni", "Ni", "Ni", "Ni", "Ni", "Ni", "Ni", "Ni", "Ni", "Ni", "Ni", "Ni", "Ni", "Ni", "Ni", "Si", "Si", "Si", "Si", "Si", "Si", "Si", "Si", "Ni", "Ni", "Ni", "Ni", "Ni", "Ni", "Ni", "Ni", "Ni", "Ni", "Ni", "Ni", "Ni", "Ni", "Ni", "Ni", "Si", "Si", "Si", "Si", "W", "W", "W", "W", "W", "W", "W", "W", "W", "W", "W", "W", "W", "W", "W", "W", "W", "W", "W", "W", "W", "W", "W", "W", "W", "W", "W", "W", "W", "W", "W", "W", "W", "W", "W", "W", "W", "W", "W", "W", "W", "W", "W", "W", "W", "W", "W", "W", "W", "W", "W", "W", "W", "W", "W", "W", "W", "W", "W", "W", "W", "W", "W", "W", "W", "W", "W", "W", "W", "W", "W", "W"], "positions_angstrom": [[-1.596, -2.66, 5.5], [-1.596, -9.656, 5.5], [-6.028, -0.834, 5.505], [-6.028, -7.83, 5.505], [-3.772, -1.402, 5.677], [-3.772, -8.399, 5.677], [-8.207, -2.094, 5.678], [-8.207, -9.091, 5.678], [-5.788, -3.06, 5.796], [-5.788, -10.057, 5.796], [-1.353, -0.432, 5.795], [-1.353, -7.429, 5.795], [-3.391, -3.896, 6.119], [-3.391, -10.893, 6.119], [-7.825, -6.596, 6.119], [-7.825, -13.593, 6.119], [-5.504, -5.605, 6.186], [-5.504, -12.601, 6.186], [-1.068, -4.884, 6.185], [-1.068, -11.881, 6.185], [-3.207, -6.155, 6.126], [-3.207, -13.152, 6.126], [-7.64, -4.338, 6.125], [-7.64, -11.335, 6.125], [-4.586, -2.676, 7.607], [-4.586, -9.673, 7.607], [-0.152, -0.822, 7.606], [-0.152, -7.818, 7.606], [-2.364, -2.039, 7.647], [-2.364, -9.035, 7.647], [-6.799, -1.458, 7.648], [-6.799, -8.455, 7.648], [-0.03, -3.11, 7.784], [-0.03, -10.106, 7.784], [-4.464, -0.388, 7.783], [-4.464, -7.385, 7.783], [-6.468, -3.942, 8.124], [-6.468, -10.939, 8.124], [-2.033, -6.552, 8.124], [-2.033, -13.548, 8.124], [-8.604, -5.551, 8.273], [-8.604, -12.548, 8.273], [-4.169, -4.944, 8.274], [-4.169, -11.94, 8.274], [-6.369, -6.212, 8.234], [-6.369, -13.209, 8.234], [-1.935, -4.281, 8.233], [-1.935, -11.278, 8.233], [-7.666, -2.701, 9.642], [-7.666, -9.698, 9.642], [-3.232, -0.797, 9.642], [-3.232, -7.794, 9.642], [-5.446, -2.051, 9.647], [-5.446, -9.048, 9.647], [-1.012, -1.447, 9.647], [-1.012, -8.444, 9.647], [-3.131, -3.079, 9.795], [-3.131, -10.076, 9.795], [-7.565, -0.419, 9.795], [-7.565, -7.416, 9.795], [-0.693, -3.931, 10.154], [-0.687, -10.897, 10.143], [-5.111, -6.584, 10.125], [-5.123, -13.569, 10.145], [-2.746, -5.572, 10.299], [-2.844, -12.539, 10.309], [-7.24, -4.936, 10.306], [-7.236, -11.926, 10.278], [-0.524, -6.209, 10.404], [-0.613, -13.183, 10.263], [-5.0, -4.304, 10.288], [-5.022, -11.273, 10.341], [-6.33, -0.829, 11.634], [-6.294, -7.819, 11.729], [-1.897, -2.664, 11.728], [-1.876, -9.674, 11.705], [-4.1, -1.427, 11.762], [-4.005, -8.456, 11.596], [-8.558, -2.123, 11.693], [-8.467, -9.052, 11.728], [-6.188, -3.085, 11.812], [-6.155, -10.046, 11.994], [-1.844, -0.386, 11.782], [-1.638, -7.442, 12.019], [-3.71, -3.905, 12.122], [-3.801, -10.864, 12.24], [-8.124, -6.642, 12.279], [-8.217, -13.599, 12.098], [-1.38, -4.902, 12.367], [-1.456, -11.911, 12.268], [-5.806, -5.547, 12.247], [-5.946, -12.58, 12.283], [-3.539, -6.176, 12.348], [-3.741, -13.209, 12.392], [-8.025, -4.303, 12.41], [-8.119, -11.28, 12.313], [-0.581, -0.836, 13.587], [-0.53, -7.768, 14.206], [-4.928, -2.672, 13.679], [-5.014, -9.756, 14.088], [-7.19, -1.492, 13.642], [-7.133, -8.502, 14.135], [-2.676, -2.082, 14.01], [-2.836, -8.971, 13.736], [-0.322, -3.012, 14.112], [-0.498, -10.081, 13.913], [-4.734, -0.547, 14.293], [-4.846, -7.505, 13.619], [-6.777, -3.803, 14.276], [-6.951, -11.12, 14.219], [-2.578, -6.666, 14.383], [-2.327, -13.442, 14.156], [-4.439, -4.858, 14.251], [-4.639, -12.078, 14.284], [0.193, -5.526, 14.346], [-0.112, -12.6, 14.229], [-2.056, -4.468, 14.481], [-2.493, -11.144, 14.189], [-6.436, -6.14, 14.324], [-6.799, -13.423, 14.323], [-15.677, -1.587, 16.24], [-13.244, -2.42, 16.277], [-10.764, -3.035, 16.465], [-8.335, -3.888, 16.391], [-14.742, -4.702, 16.456], [-12.285, -5.453, 16.494], [-9.836, -6.228, 16.476], [-7.398, -7.044, 16.41], [-13.755, -7.776, 16.185], [-11.248, -8.559, 16.283], [-8.794, -9.352, 16.338], [-15.196, -10.054, 16.414], [-12.729, -10.85, 16.399], [-10.266, -11.709, 16.358], [-7.788, -12.388, 16.441], [-14.223, -13.223, 16.471], [-11.801, -0.111, 16.385], [-9.29, -0.76, 16.16], [-7.338, -0.037, 18.602], [-13.742, -0.804, 18.63], [-11.268, -1.548, 18.622], [-8.801, -2.33, 18.612], [-15.223, -3.107, 18.613], [-12.763, -3.888, 18.657], [-10.294, -4.674, 18.674], [-7.831, -5.449, 18.663], [-14.242, -6.259, 18.636], [-11.787, -7.041, 18.629], [-9.314, -7.797, 18.635], [-15.706, -8.562, 18.634], [-13.236, -9.32, 18.611], [-10.78, -10.11, 18.625], [-8.321, -10.885, 18.64], [-14.712, -11.656, 18.672], [-12.247, -12.44, 18.634], [-9.788, -13.232, 18.604], [-15.712, -1.564, 20.894], [-13.248, -2.342, 20.894], [-10.785, -3.119, 20.894], [-8.322, -3.897, 20.894], [-14.727, -4.674, 20.894], [-12.263, -5.452, 20.894], [-9.8, -6.229, 20.894], [-7.336, -7.006, 20.894], [-13.741, -7.784, 20.894], [-11.278, -8.561, 20.894], [-8.814, -9.338, 20.894], [-15.219, -10.116, 20.894], [-12.756, -10.893, 20.894], [-10.292, -11.671, 20.894], [-7.829, -12.448, 20.894], [-14.234, -13.226, 20.894], [-11.77, -0.01, 20.894], [-9.307, -0.787, 20.894], [-7.336, -0.01, 23.13], [-13.741, -0.787, 23.13], [-11.278, -1.564, 23.13], [-8.814, -2.342, 23.13], [-15.219, -3.119, 23.13], [-12.756, -3.897, 23.13], [-10.292, -4.674, 23.13], [-7.829, -5.451, 23.13], [-14.234, -6.229, 23.13], [-11.77, -7.006, 23.13], [-9.307, -7.784, 23.13], [-15.712, -8.561, 23.13], [-13.248, -9.338, 23.13], [-10.785, -10.116, 23.13], [-8.322, -10.893, 23.13], [-14.727, -11.671, 23.13], [-12.263, -12.448, 23.13], [-9.8, -13.226, 23.13]]}, "notes_on_the_results": {"warnings": ["The ceramic itself would cleave for less than the work of adhesion, at 4.37 J/m²."]}, "run_times": ["search of a film's placings with PET-MAD (192 atoms): 122 s on 16 vCPUs (Intel Xeon).", "r²SCAN+rVV10 relaxation of a slab, 5 runs (72 to 192 atoms): 91 to 902 s each on 16 vCPUs (AMD EPYC)."]}